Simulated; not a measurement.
{"formula": "CeAuZn", "space_group": "Pnma", "property": "Mössbauer parameters", "of": {"nucleus": "197Au"}, "method": {"name": "r²SCAN", "program": "dft", "known_error": "Those of linear gold(I) were 11 to 38% too small, and those of square-planar gold(III) up to 1.9 mm/s off, most of all where the measured one is near zero. These runs use the DFT code's usual PAW data, as the ground state did."}, "notes": ["The hyperfine field rests on the calculated magnetic order, leaves out its orbital and dipolar parts, which can be as large, and isn't given as a value. It has hardly been tested at this nucleus, and may be several times off.", "Spin–orbit coupling is left out, which can move the gradients at and beside Ce and Au. In our tests it moved some heavy elements' by next to nothing, and Bi's in Bi₂Se₃ by over half.", "The gradients are those of the magnetic state, whose order, uneven filling of the orbitals or slight distortion can give a site a gradient or an asymmetry that the structure's symmetry forbids.", "The line was fitted to shifts from −1.47 to +2.45 mm/s, so one outside that range may be further off.", "The remaining notes are on the crystal's structure and ground state.", "r²SCAN leaves the 4f electron of trivalent Ce at the Fermi level, which can make an insulator a metal. A partly filled 4f shell has several states in r²SCAN, and a calculation can end in one that is up to 0.1 eV per atom above the lowest.", "r²SCAN can give a metal moments that are too large, or that the real one lacks, and can choose the wrong order."], "caution": "The crystal's structure or ground state is in some doubt; see the notes after the results.", "structure": {"cell": {"a": 7.126, "b": 4.628, "c": 7.985}, "sites": [["Ce", "4c", 0.0074, 0.25, 0.2191], ["Au", "4c", 0.2785, 0.25, 0.9126], ["Zn", "4c", 0.1975, 0.25, 0.5812]], "relaxed_in": "r²SCAN", "starting_structure": "a calculated one from the Materials Project"}, "values": {"sites": {"Au": {"isomer_shift_mm_per_s": null, "quadrupole_splitting_mm_per_s": 3.69, "Vzz_1e21_V_per_m2": 34.8, "asymmetry": 0.01, "Vzz_axis": "at 86° to its shortest bond (to Zn)", "contact_hyperfine_field_T": null}}}, "ground_state": {"method": "r²SCAN", "program": "dft", "energy_above_hull_meV_per_atom": 0, "magnetic_order": "antiferromagnetic", "kind_of_order_is_decided_in_this_method": false}, "notes_on_the_results": {"notes": ["The parameters are for atoms at rest. Velocities are for the γ ray of 77.3 keV. The splitting has the sign of eQVzz, for the ground level's tabulated quadrupole moment Q of +547 mb (Stone, IAEA, INDC(NDS)-0833, 2021).", "At Au the isomer shift comes out as +5.58 mm/s.", "At Au the calculation gives a contact hyperfine field of size 0.6 T.", "By Löwdin's projections in the DFT code, Au's d orbitals hold 9.61 electrons, and dxy + dx²−y² − (dxz + dyz)/2 − dz² is −0.01, with z along the axis of Vzz. These counts move charge from anions to cations, so they compare only between sites with like neighbours, and to about 0.03 electron. A positive imbalance makes Vzz more positive, but uneven p orbitals, which aren't counted, often outweigh it.", "The isomer shift is against a source in Pt, from the density at the nucleus by a straight line that is fitted to the measured shifts of 12 sites. It misses those by nearly a fifth of their range, so the shift isn't given as a value.", "The remaining notes are on the crystal's structure and ground state.", "Learned potentials relaxed some other structures of this formula and put them higher, and DFT didn't calculate them, so one may still be lower.", "The magnetic order is undecided, since the lowest states are too close to rank with confidence."]}, "run_times": {"this_property": ["r²SCAN single point with electric field gradients (12 atoms, 672 k-points, spin-polarised): 3.8 min on 16 vCPUs (Intel Xeon).", "r²SCAN single point with electric field gradients on a coarser k-mesh as a check (12 atoms, 350 k-points, spin-polarised): 16 min on 4 vCPUs (Intel Xeon).", "r²SCAN single point (12 atoms, 360 k-points, spin-polarised): 5.2 min on 16 vCPUs (AMD EPYC).", "Together these used 3.5 vCPU-hours."]}}